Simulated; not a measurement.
{"formula": "RbV3O6(SeO3)2", "space_group": "P6_3", "property": "orbital make-up of the electronic states", "method": {"name": "r²SCAN, with Löwdin's projections of the states", "program": "our DFT code", "known_error": "In our tests on 61 crystals, our DFT code and VASP agreed within 0.05 eV on a centre and 1 point on a share nine times in ten, but another choice of orbitals often changes a share by 10 to 60% of itself, and typically moves a centre by 0.1 eV, or by 0.3 for an early metal's d and 0.7 for a metal's p."}, "notes": ["Our DFT code projects the states on free atoms' orbitals, made orthogonal by Löwdin's method, and our own script averages over energy, so counts and shares are approximate.", "A shell's centre is the mean energy of the middle 80% of its filled states, over all its element's atoms, and its marks are the means around their 10% and 90% points. Its count includes its share of the bonds, so a formally empty shell has one too.", "What a shell has below the lowest energy that is counted, as in the 2s bands of N, O and F, is left out, so its count can be short.", "Energies are from the valence-band top, and states are counted down to −12 eV, or −17 for Rb 4p. A shell may have gaps between its marks, so its centre is a mean and needn't be a level. Weight in a distant band can pull a mark far out, and the centre too.", "The shares of the highest filled and the lowest empty state are means over any states that are degenerate with them. Those within 0.3 eV can differ, since a flatter band nearby can outweigh that state.", "The rest of the states lies in shells that aren't named, such as most elements' outer s, or in no orbital, as between the atoms. Most metals' empty p shells aren't projected on, so their neighbours' counts and shares take in part of that weight.", "These states are calculated without spin–orbit coupling, which would split Rb 4p and Se 4p.", "The remaining notes are on the crystal's structure and ground state.", "In a chromate or an alkali metal's vanadate, the gap in r²SCAN can be too wide, as four were by 15 to 23% in our tests."], "structure": {"cell": {"a": 7.095, "c": 11.555}, "sites": [["Rb", "2b", "1/3", "2/3", 0.0123], ["V", "6c", 0.122, 0.3334, 0.6868], ["Se", "2a", 0, 0, 0.4075], ["Se", "2b", "1/3", "2/3", 0.4622], ["O", "6c", 0.0811, 0.5386, 0.7129], ["O", "6c", 0.1183, 0.8668, 0.8434], ["O", "6c", 0.1228, 0.8705, 0.1547], ["O", "6c", 0.199, 0.7832, 0.525]], "relaxed_in": "r²SCAN", "starting_structure": "a measured one from the Crystallography Open Database"}, "values": {"filled_shells": {"Rb 4p": {"electrons_per_atom": 6.0, "centre_eV": -8.62, "lower_mark_eV": -8.7, "upper_mark_eV": -8.6}, "V 3d": {"electrons_per_atom": 2.9, "centre_eV": -3.2, "lower_mark_eV": -5.2, "upper_mark_eV": -1.4}, "Se 4p": {"electrons_per_atom": 2.0, "centre_eV": -4.8, "lower_mark_eV": -6.3, "upper_mark_eV": -1.5}, "O 2p": {"electrons_per_atom": 4.8, "centre_eV": -2.54, "lower_mark_eV": -5.6, "upper_mark_eV": -0.7}}, "shares_within_0.3_eV_of_the_valence_band_top_percent": {"O 2p": 98, "V 3d": 1, "the rest": 1}, "shares_within_0.3_eV_of_the_conduction_band_bottom_percent": {"V 3d": 71, "O 2p": 23, "Se 4p": 2, "the rest": 3}, "shares_of_the_highest_filled_state_percent": {"O 2p": 97, "V 3d": 1, "the rest": 1}, "shares_of_the_lowest_empty_state_percent": {"V 3d": 75, "O 2p": 21, "Se 4p": 2, "the rest": 3}}, "ground_state": {"method": "r²SCAN", "program": "our DFT code", "energy_above_hull_meV_per_atom": 0, "magnetic_order": "none"}, "notes_on_the_results": {"notes": ["The highest energy at which Rb 4p holds most of the states is −8.56 eV, and the next band begins 2.15 eV above that."]}, "run_times": {"this_property": ["Our DFT code, r²SCAN single point with density of states (36 atoms, 48 k-points, 405-point k-mesh for the density of states): 78 s on 16 vCPUs (AMD EPYC)."]}}